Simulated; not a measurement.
{"formula": "ScMn5Ga7", "space_group": "Imm2", "property": "electric field gradients and quadrupole couplings", "method": {"name": "r²SCAN", "program": "dft", "known_error": "In our tests on 74 crystals, none a known magnet or with a U, 83 quadrupole couplings lay typically 10% from the measured ones, but small ones can be far off, and in four salts with nearly degenerate d orbitals Fe's Mössbauer splittings were mostly 1.6 to 3 times too large."}, "notes": ["The gradients are for atoms at rest. Vzz is the tensor's principal value of largest size. A coupling is the size of eQVzz/h, for the isotope's tabulated quadrupole moment Q (Stone, IAEA, INDC(NDS)-0833, 2021). A site's number counts its element's sites in the structure's order.", "The remaining notes are on the crystal's structure and ground state.", "A non-collinear magnetic order, of which none was calculated, may be lower.", "r²SCAN can give a metal moments that are too large, or that the real one lacks, and can choose the wrong order.", "r²SCAN's large moments on Mn made several metals' volumes over 5% too large in our tests."], "caution": "Some of these results are doubtful; see the notes after them.", "structure": {"cell": {"a": 5.235, "b": 8.804, "c": 8.654}, "sites": [["Sc", "2a", 0, 0, 0], ["Mn", "2b", 0, 0.5, 0.2503], ["Mn", "8e", 0.2471, 0.2512, 0.7433], ["Ga", "2a", 0, 0, 0.3348], ["Ga", "2a", 0, 0, 0.6539], ["Ga", "2b", 0, 0.5, 0.7314], ["Ga", "4d", 0, 0.3049, 0.4878], ["Ga", "4d", 0, 0.3307, -0.0013]], "relaxed_in": "r²SCAN", "starting_structure": "a calculated one from the Alexandria database"}, "values": {"sites": {"Sc": {"Vzz_1e21_V_per_m2": 1.54, "asymmetry": 0.09, "isotope": "45Sc", "quadrupole_coupling_size_MHz": 8.21, "highest_NQR_line_MHz": 1.76}, "Mn1": {"Vzz_1e21_V_per_m2": -5.11, "asymmetry": 0.07, "isotope": "55Mn", "quadrupole_coupling_size_MHz": 40.8, "highest_NQR_line_MHz": 12.2}, "Mn2": {"Vzz_1e21_V_per_m2": -4.52, "asymmetry": 0.44, "isotope": "55Mn", "quadrupole_coupling_size_MHz": 36.0, "highest_NQR_line_MHz": 10.4}, "Ga1": {"Vzz_1e21_V_per_m2": 5.46, "asymmetry": 0.87, "Vzz_axis": "along a", "isotope": "69Ga", "quadrupole_coupling_size_MHz": 22.6, "highest_NQR_line_MHz": 12.6}, "Ga2": {"Vzz_1e21_V_per_m2": -2.45, "asymmetry": 0.34, "Vzz_axis": "at 26° to its shortest bond (to Mn)", "isotope": "69Ga", "quadrupole_coupling_size_MHz": 10.1, "highest_NQR_line_MHz": 5.16}, "Ga3": {"Vzz_1e21_V_per_m2": 9.28, "asymmetry": 0.83, "Vzz_axis": "along c", "isotope": "69Ga", "quadrupole_coupling_size_MHz": 38.4, "highest_NQR_line_MHz": 21.3}, "Ga4": {"Vzz_1e21_V_per_m2": 9.31, "asymmetry": 0.88, "Vzz_axis": "at 78° to its shortest bond (to Mn)", "isotope": "69Ga", "quadrupole_coupling_size_MHz": 38.5, "highest_NQR_line_MHz": 21.6}, "Ga5": {"Vzz_1e21_V_per_m2": -9.63, "asymmetry": 0.42, "Vzz_axis": "at 40° to its shortest bond (to Mn)", "isotope": "69Ga", "quadrupole_coupling_size_MHz": 39.8, "highest_NQR_line_MHz": 20.5}}}, "ground_state": {"method": "r²SCAN", "program": "dft", "energy_above_hull_meV_per_atom": 78, "magnetic_order": "antiferromagnetic", "kind_of_order_is_decided_in_this_method": false}, "notes_on_the_results": {"notes": ["By Löwdin's projections, Ga3's p orbital along the axis of Vzz holds 0.69 electrons, and the two across it 0.89 each on average; Ga4's p orbital along the axis of Vzz holds 0.69 electrons, and the two across it 0.90 each on average; Ga5's p orbital along the axis of Vzz holds 0.96 electrons, and the two across it 0.70 each on average. These counts move charge from anions to cations, so they compare only between sites with like neighbours, and to about 0.03 electron. In our tests such counts followed large changes of a gradient, but not always those of about 10%.", "At Sc, Mn1 and Mn2, a coarser mesh of k-points may change the gradient by up to a quarter, or by 0.04 × 10²¹ V/m² where it is small.", "The gradients are those of the magnetic state, whose order, uneven filling of the orbitals or slight distortion can give a site a gradient or an asymmetry that the structure's symmetry forbids. Where it makes a site's atoms differ, the largest is given. Vzz runs from −4.52 to −3.30 at Mn2. An NQR line leaves out the hyperfine field of that order, which would split it.", "Where the asymmetry is near 1, Vzz's sign and axis say little.", "The remaining notes are on the crystal's structure and ground state.", "The magnetic order is undecided, since the lowest states are too close to rank with confidence.", "In its magnetic order, a distortion strains the crystal by up to 0.5% and shifts atoms by up to 0.07 Å, which is averaged out in the structure that is given."]}, "run_times": {"this_property": ["r²SCAN single point with electric field gradients, 2 runs (26 atoms, spin-polarised): 5.7 min (128 k-points) and 9.9 min (240 k-points) on 16 vCPUs (Intel Xeon).", "r²SCAN single point (26 atoms, 240 k-points, spin-polarised): 10 min on 16 vCPUs (Intel Xeon).", "Together these used 6.9 vCPU-hours."]}}